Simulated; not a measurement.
{"property": "core-level binding energies and their shifts (XPS)", "molecule": "BiPh3", "molecule_name": "triphenylbismuth", "structure_from": "One conformer of a single free molecule, which r²SCAN+rVV10 in our DFT code relaxed from the learned potential OrbMol's. Some such vapours are largely dimers, and some of these compounds may never have been made.", "series": ["Core levels of compounds of Bi, as free molecules, changing the ligands"], "definition": "A binding energy is the energy that takes one electron out of that atom's core shell, with the other electrons relaxed and the nuclei held, as in the main line of an X-ray photoelectron spectrum (XPS). It counts from the vacuum level. A shift is this line less the other, so that a positive one is a higher binding energy. Its initial-state part is the change in the depth of the shell's Kohn–Sham level without a hole, and its final-state part is the rest, which is negative where the hole is better screened. Satellites, multiplets and vibrations are left out.", "method": "Plane-wave PAW DFT in VASP 6.6.1, in r²SCAN, HSE06, RPBE and PBEsol, all on that one structure, with a cutoff of 450 eV, real-space projectors, Gaussian smearing of 0.05 eV and a cube 20 Å wide, with the Coulomb kernel cut off. The PAW files are Bi_d, C and H. Each energy is the difference of two self-consistent total energies, with and without the hole (ΔSCF). The hole is spherical and has no spin, and the rest of the core is frozen. The runs have no spin. The electron leaves the molecule. With a hole the bands' fillings are held, with few or no empty bands, so VASP's warnings of too few bands and of their order are expected. The energy is minimised until a step gains under 3 meV, or for at most 40 steps (twice, if those still gain over 30), in PBEsol from the ground state's orbitals, and then in each other functional from the last one's. That aims at the state which grows out of the ground state, though where the hole pulls an empty level down, electrons can drift into it. Charges are Bader's, from critic2, and count the hole's own. They're only a rough guide to a shift, since a hole makes its atom's basin swell, and the border between two atoms of one element moves easily.", "scale": "The calculation gives only differences, so each functional is made to match one measured line of each element, which no shift depends on: Bi 4f7/2 at 157 eV from the Fermi level in bismuth (as given by the X-Ray Data Booklet), with HSE06 made to match r²SCAN on BiMe3 gas instead; C 1s at 290.84 eV in CH4 gas (as given by Wang and Chong, 2025). ", "known_errors": "Our lab check was on free molecules. r²SCAN missed 90 measured shifts between two gases or two atoms of one by 0.14 eV on average, or 7% of their mean size (HSE06 by 0.16 eV, RPBE by 0.21 eV and PBEsol by 0.17 eV), and by 0.8 at most, and had the right sign in 86 of the 86 of 0.2 eV or more. That met our own marks. It didn't cover all of this molecule's elements. The scale of Bi is set in a metallic crystal, and carries over to other materials less well. On such scales r²SCAN's binding energies of gases were off from measurements by -0.1 to +0.1 eV for Sn, -1.2 to -0.3 eV for Ti, -1.1 to -0.3 eV for Cr, +0.3 to +0.4 eV for Fe and +0.2 to +0.9 eV for Co (at most 0.3%), and no other element was tested. A distance between such a line and another element's has that error too, and shifts between like compounds should be surer. On the molecules by which we chose the PAW files, r²SCAN's shifts differed on average from those of all-electron PySCF, whose whole core relaxes, by 0.07 eV for Bi (2%; 3 molecules; 0.15 eV in the final-state part alone) and 0.05 eV for C (1%; 10 molecules; 0.03 eV in the final-state part alone). A line also depends on its structure: bonds 0.02 Å shorter moved one molecule's Hf 4f by 0.22 eV.", "lines": [{"line": "Bi 4f7/2", "atom": "Bi1", "which_is": "Bi bonded to 3 C", "atoms_like_it_with_itself": 1, "bond_lengths_ang": {"C": [2.25, 2.25, 2.25]}, "binding_energy_eV": {"r²SCAN": 163.16, "HSE06": 163.21, "RPBE": 163.06, "PBEsol": 163.15}, "shifts": [{"from": "free BiMe3's Bi bonded to 3 C", "eV": {"r²SCAN": -0.24, "HSE06": -0.2, "RPBE": -0.28, "PBEsol": -0.27}, "initial-state_part_in_r²SCAN_eV": 0.31, "final-state_part_in_r²SCAN_eV": -0.55}], "in_r²SCAN": {"bader_charge_without_and_with_the_hole_e": [0.97, 1.16]}}, {"line": "C 1s", "atom": "C2", "which_is": "C bonded to H and 2 C", "atoms_like_it_with_itself": 6, "bond_lengths_ang": {"H": [1.08], "C": [1.39, 1.39]}, "binding_energy_eV": {"r²SCAN": 289.7, "HSE06": 289.74, "RPBE": 289.59, "PBEsol": 289.8}, "shifts": [{"from": "free CH4's C bonded to 4 H", "eV": {"r²SCAN": -1.14, "HSE06": -1.1, "RPBE": -1.25, "PBEsol": -1.04}, "initial-state_part_in_r²SCAN_eV": 0.69, "final-state_part_in_r²SCAN_eV": -1.83}], "in_r²SCAN": {"bader_charge_without_and_with_the_hole_e": [0.09, -1.24], "range_of_the_like_atoms'_initial-state_shifts_from_this_one_eV": [0.0, 0.11]}}, {"line": "C 1s", "atom": "C3", "which_is": "C bonded to H and 2 C", "atoms_like_it_with_itself": 6, "bond_lengths_ang": {"H": [1.08], "C": [1.39, 1.39]}, "binding_energy_eV": {"r²SCAN": 289.89, "HSE06": 289.93, "RPBE": 289.78, "PBEsol": 289.98}, "shifts": [{"from": "free CH4's C bonded to 4 H", "eV": {"r²SCAN": -0.95, "HSE06": -0.91, "RPBE": -1.06, "PBEsol": -0.86}, "initial-state_part_in_r²SCAN_eV": 0.73, "final-state_part_in_r²SCAN_eV": -1.68}], "in_r²SCAN": {"bader_charge_without_and_with_the_hole_e": [-0.05, -1.24]}}, {"line": "C 1s", "atom": "C4", "which_is": "C bonded to H and 2 C", "atoms_like_it_with_itself": 3, "bond_lengths_ang": {"H": [1.08], "C": [1.39, 1.39]}, "binding_energy_eV": {"r²SCAN": 289.91, "HSE06": 289.95, "RPBE": 289.79, "PBEsol": 289.99}, "shifts": [{"from": "free CH4's C bonded to 4 H", "eV": {"r²SCAN": -0.93, "HSE06": -0.89, "RPBE": -1.05, "PBEsol": -0.85}, "initial-state_part_in_r²SCAN_eV": 0.74, "final-state_part_in_r²SCAN_eV": -1.67}], "in_r²SCAN": {"bader_charge_without_and_with_the_hole_e": [-0.12, -1.25]}}, {"line": "C 1s", "atom": "C5", "which_is": "C bonded to 2 C and Bi", "atoms_like_it_with_itself": 3, "bond_lengths_ang": {"C": [1.39, 1.39], "Bi": [2.25]}, "binding_energy_eV": {"r²SCAN": 289.23, "HSE06": 289.31, "RPBE": 289.13, "PBEsol": 289.44}, "shifts": [{"from": "free CH4's C bonded to 4 H", "eV": {"r²SCAN": -1.61, "HSE06": -1.53, "RPBE": -1.71, "PBEsol": -1.4}, "initial-state_part_in_r²SCAN_eV": 0.8, "final-state_part_in_r²SCAN_eV": -2.41}], "in_r²SCAN": {"bader_charge_without_and_with_the_hole_e": [-0.38, -1.26]}}], "agreement_of_the_functionals": {"shifts_whose_sign_they_agree_on": 5, "shifts_whose_sign_they_disagree_on": 0, "their_mean_span": "0.20 eV, or 21% of the shifts' mean size"}, "structure": {"about": "In Å. The atoms with lines are numbered.", "atoms": ["Bi1 0.00 0.00 0.00", "C2 3.04 0.68 -0.85", "C3 4.06 1.40 -1.45", "C4 0.17 2.60 4.32", "C5 1.71 1.10 -0.97", "C 3.77 2.55 -2.19", "C 2.45 2.97 -2.32", "C 1.43 2.24 -1.71", "H 3.28 -0.21 -0.27", "H 5.09 1.07 -1.35", "H 4.57 3.11 -2.66", "H 2.22 3.86 -2.89", "H 0.40 2.58 -1.82", "C 1.09 2.15 2.14", "C 1.13 2.85 3.34", "C -0.82 1.65 4.10", "C -0.85 0.96 2.89", "C 0.10 1.20 1.91", "H 1.85 2.35 1.39", "H 1.90 3.59 3.52", "H 0.20 3.14 5.26", "H -1.57 1.45 4.86", "H -1.63 0.22 2.73", "C 1.54 -2.76 -0.03", "C 2.36 -3.80 0.40", "C 2.94 -3.75 1.66", "C 2.70 -2.66 2.49", "C 1.89 -1.62 2.05", "C 1.30 -1.66 0.79", "H 1.09 -2.82 -1.02", "H 2.53 -4.65 -0.25", "H 3.57 -4.57 2.00", "H 3.15 -2.62 3.47", "H 1.72 -0.77 2.70"]}, "run_times": ["the ground state of a molecule in VASP, in PBEsol and then RPBE and then r²SCAN and then HSE06 (34 atoms): 849 s on 16 vCPUs (AMD EPYC).", "a core hole of a molecule in VASP, in PBEsol and then RPBE and then r²SCAN and then HSE06, 5 runs (34 atoms): 371 to 559 s each on 16 vCPUs (AMD EPYC, Intel Xeon)."]}